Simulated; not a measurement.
{"step": "AlCl* → Al* + Cl*", "face": "Mo(110)", "about": "Part of a network of reactions for the thermal atomic layer deposition of Mo on itself. The slab was cut from the crystal at rev-vdW-DF2's lattice (a = 3.149 Å), and is 6.7 Å thick, with its lowest 50% of atoms held. In rev-vdW-DF2's tests of this slab with Cl, CO and an adatom, a finer k-mesh than the energies' moved an energy of adsorption by up to 0.03 eV (1.5%), a wider cell (where the site was the same) by 0.02 eV (0.8%), and more held layers by 0.02 eV (0.9%), where the percentages are of those energies' mean size. ", "method": "Plane-wave PAW DFT in our DFT code. rev-vdW-DF2 made the structures and vibrations, from starts that learned potentials proposed, and r²SCAN+rVV10, optB88-vdW and RPBE are single points on those structures. optB88-vdW is close kin to rev-vdW-DF2, so their agreement shows little, and RPBE has no dispersion, so it binds large fragments too weakly. A star marks what is adsorbed. Each fragment is alone in its cell on a clean face, where a film that grows is crowded and rough. Energies are electronic, with no zero-point energy unless they say so. The slab is Mo64, with its lowest 32 atoms held, in a cell of 1.12 nm² by 25 Å, with a dipole correction. Its k-mesh is 2×2 shifted for structures and 3×3 for energies, which are extrapolated from a Gaussian smearing of 0.2 eV. Each energy had a search for lower electronic states. rev-vdW-DF2's also tested for a magnet, and the other methods have spin only where it found one. Wavenumbers are with the slab held still, so by the reduced mass the stretch of a bond to one of its atoms is too low, by up to about half where that atom is much the lighter. Reactants and products are each at their lowest found, and apart, from runs that aren't among those timed here. Free molecules and solids were relaxed in rev-vdW-DF2 too, in cells and meshes of their own, and each method has one cutoff for them and the slab. Atoms count as bonded within 1.22 times the sum of their covalent radii plus 0.1 Å, and hollows of different stacking aren't told apart.", "search": "The learned potential PET-MAD began 18 scans and 40 guesses with the bonds half made, and refined the lowest, which it also tried at 24 other places. Another learned potential climbed from 32 copies of the lowest tops. DFT tried 4 of the lowest paths, and a lower one may exist. Moves between sites and conformers are taken to be faster than the step. One calculator jumped between all these structures, which is the likely cause of any warning on its trajectory's energy.", "known_errors": ["Against 15 barriers of small molecules on Ru, Rh, Ir and NiAl, derived from measurements (three are those of functionals that match molecular beams, one of them RPBE), the mean absolute error was 0.41 eV (46% of the mean size) in rev-vdW-DF2, 0.50 (55%) in r²SCAN+rVV10, 0.35 (39%) in optB88-vdW and 0.16 (18%) in RPBE. On average rev-vdW-DF2 put the 7 from the gas 0.56 eV (77%) too low, the 5 splittings on the surface 0.29 eV (31%) too low and the 3 recombinations 0.28 eV (22%) too high. In rev-vdW-DF2, 29 differences between them of over 0.2 eV (0.87 on average) were 58% off, and 86% had the right sign. So rev-vdW-DF2 missed our pass mark (0.2 eV and 25%, with differences under 50% off and 85% right in sign). RPBE met it. Trends between faces are barely tested. No measured case had a halogen, a precursor or a large ligand, or was on Mo or a silicide.", "In all 26 whole reactions that were checked against tabulated enthalpies (of metal halides, carbonyls and RuO₄), all four methods put the way from the gaseous precursor to the film too far uphill, by a mean 1.6 to 1.9 eV a molecule (47% to 57% of the mean size). Their spread doesn't show this error, and how it's shared among the steps is unknown.", "A random 162 steps were searched again on PET-MAD alone, about three times as hard and from another seed. In rev-vdW-DF2 its top was over 0.1 eV lower (about 14% of a typical barrier) in 24, and that much higher in 11. Only 10 of the lower ones were converged saddles that lead to the products, and those were at most 0.5 eV lower.", "As a test of the program alone, VASP made r²SCAN+rVV10 single points on the same structures for 1099 steps of smaller fragments without spin. Its barriers differed from our DFT code's by a mean 0.004 eV (0.6% of their mean size), and by at most 0.03."], "outcome": "The top is a saddle that was converged on DFT's forces, with a negative curvature along its mode. DFT relaxations from its two sides gave the structures before and after it. Those could stop at 0.05 eV/Å, so either may be a shelf and no true minimum.", "top_above_the_reactants_eV": {"rev-vdW-DF2": 0.27, "r²SCAN+rVV10": 0.33, "optB88-vdW": 0.29, "RPBE": 0.59, "range": "0.32 eV, 86% of their mean size (0.06 eV without RPBE)"}, "top_above_the_free_molecule_eV": {"rev-vdW-DF2": -2.44, "r²SCAN+rVV10": -2.86, "optB88-vdW": -2.37, "RPBE": -1.81, "range": "1.05 eV, 44% of their mean size (0.49 eV without RPBE)", "signs": "agree"}, "reaction_energy_eV": {"rev-vdW-DF2": -0.35, "r²SCAN+rVV10": -0.35, "optB88-vdW": -0.31, "RPBE": 0.07, "range": "0.42 eV, 156% of their mean size (0.04 eV without RPBE)", "signs": "differ, but only by RPBE's"}, "rates": {"about": "By transition-state theory, at kT/h over the highest in free energy of the top and the two sides, with no tunnelling, diffusion or count of equivalent paths. Where two fragments meet, a constant is per site, and is to be multiplied by both coverages. The adsorbate's atoms vibrate harmonically on a rigid slab, with imaginary modes and those under 50 cm⁻¹ raised to that, which understates the entropy of what is loosely bound.", "°C": [200, 300, 400], "forward": {"rev-vdW-DF2_zero_point_change_to_the_top_eV": -0.01, "rev-vdW-DF2_prefactor_over_the_top_at_300_°C_per_s": "1.1e+12", "log10_rate_constant_per_s": {"rev-vdW-DF2": [9.3, 9.8, 10.2], "r²SCAN+rVV10": [8.6, 9.2, 9.6], "optB88-vdW": [9.0, 9.6, 10.0], "RPBE": [5.9, 7.0, 7.7], "range": [3.4, 2.8, 2.5], "range_without_RPBE": [0.7, 0.6, 0.6]}}, "backward": {"rev-vdW-DF2_zero_point_change_to_the_top_eV": -0.01, "rev-vdW-DF2_prefactor_over_the_top_at_300_°C_per_s": "8.7e+12", "log10_rate_constant_per_s": {"rev-vdW-DF2": [6.5, 7.6, 8.4], "r²SCAN+rVV10": [5.7, 7.0, 7.9], "optB88-vdW": [6.7, 7.8, 8.6], "RPBE": [7.5, 8.5, 9.2], "range": [1.8, 1.5, 1.3], "range_without_RPBE": [1.0, 0.8, 0.7]}}, "from_the_gas": {"about": "Of an ideal gas that is trapped at every collision, and then either leaves or takes this step, on 15 sites a nm².", "collisions_per_site_and_s_at_10_Pa": [10000.0, 9300.0, 8600.0], "log10_chance_per_collision": {"rev-vdW-DF2": [0.0, 0.0, 0.0], "r²SCAN+rVV10": [0.0, 0.0, 0.0], "optB88-vdW": [0.0, 0.0, 0.0], "RPBE": [0.0, 0.0, 0.0], "range": [0.0, 0.0, 0.0], "range_without_RPBE": [0.0, 0.0, 0.0]}}}, "in_rev-vdW-DF2": {"apart": {"AlCl*": "Al to 4 Mo", "Al*": "Al to 4 Mo", "Cl*": "Cl to 3 Mo"}, "along_the_path": {"before": {"eV_against_the_top_on_the_structures_mesh": -0.02, "parting_Al1–Cl2_Å": 2.23, "bonded": "Al to 4 Mo; Cl to 1 Mo"}, "top": {"eV_against_the_top_on_the_structures_mesh": 0.0, "parting_Al1–Cl2_Å": 2.33, "bonded": "Al to 4 Mo; Cl to 1 Mo"}, "after": {"eV_against_the_top_on_the_structures_mesh": -0.49, "parting_Al1–Cl2_Å": 3.55, "bonded": "Al to 4 Mo; Cl to 3 Mo"}}, "at_the_top": {"bonds_to_the_slab_Å": {"Al1–Mo(s)": [2.53, 2.69, 2.92, 3.11], "Cl2–Mo(s)": [2.6]}, "own_bonds_Å": {"Al1–Cl2": 2.33}, "bader_charge_e": -0.03, "bader_charges_e": {"Al1": 0.73, "Cl2": -0.76}, "work_function_eV": {"clean": 4.84, "with_it": 4.66}, "d_band_centre_of_the_bonded_atoms_when_clean_eV": -0.21, "largest_move_of_a_slab_atom_Å": 0.09, "wavenumbers_cm-1": "9i 66 100 161 242 326", "structure_Å": "Al1 0.00 0.00 2.05; Cl2 0.57 2.22 2.48; Mo(s) -0.95 -1.15 0.01; Mo(s) -1.86 1.41 0.00; Mo(s) 1.82 -1.12 0.06; Mo(s) 0.97 1.48 0.02"}}, "notes": ["No barrier was sought between the gas and its adsorbed state."], "run_times": ["a search for a fragment's poses with the learned potential PET-MAD (66 atoms): 70 s on 16 vCPUs (AMD EPYC).", "a search for a step's saddles with the learned potential PET-MAD (66 atoms): 795 s on 16 vCPUs (Intel Xeon).", "rev-vdW-DF2 search for a saddle and its ends in our DFT code, with the learned potential PET-MAD choosing the steps, 2 runs (66 atoms): 329 to 1,926 s each on 16 vCPUs (AMD EPYC, Intel Xeon).", "rev-vdW-DF2 relaxation of a slab in our DFT code (64 atoms): 29 s on 16 vCPUs (AMD EPYC).", "rev-vdW-DF2 single point on a slab in our DFT code, with a search for lower electronic states, 3 runs (64 to 66 atoms): 20 to 281 s each on 16 vCPUs (AMD EPYC).", "r²SCAN+rVV10 single point on a slab in our DFT code, with a search for lower electronic states, 2 runs (64 to 66 atoms): 166 to 583 s each on 16 vCPUs (AMD EPYC, Intel Xeon).", "optB88-vdW single point on a slab in our DFT code, with a search for lower electronic states, 2 runs (64 to 66 atoms): 41 to 58 s each on 16 vCPUs (AMD EPYC).", "RPBE single point on a slab in our DFT code, with a search for lower electronic states, 2 runs (64 to 66 atoms): 40 to 45 s each on 16 vCPUs (AMD EPYC).", "searches for saddles and their ends with a learned potential, and not DFT (66 atoms): 15 s on one shared H100.", "rev-vdW-DF2 force constants of an adsorbate by finite differences in our DFT code (66 atoms): 163 s on 16 vCPUs (AMD EPYC)."]}